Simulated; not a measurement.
{"formula": "Mg2ZnGa3", "space_group": "Cm", "property": "orbital make-up of the electronic states", "method": {"name": "r²SCAN, with Löwdin's projections of the states", "program": "our DFT code", "known_error": "In our tests on 61 crystals, our DFT code and VASP agreed within 0.05 eV on a centre and 1 point on a share nine times in ten, but another choice of orbitals often changes a share by 10 to 60% of itself, and typically moves a centre by 0.1 eV, or by 0.3 for an early metal's d and 0.7 for a metal's p."}, "notes": ["Our DFT code projects the states on free atoms' orbitals, made orthogonal by Löwdin's method, and our own script averages over energy, so counts and shares are approximate.", "A shell's centre is the mean energy of the middle 80% of its filled states, over all its element's atoms, and its marks are the means around their 10% and 90% points. Its count includes its share of the bonds, so a formally empty shell has one too.", "In our tests against measurement (in arXiv:1505.05245 and arXiv:2007.11150), r²SCAN put the d states of Zn and Cd 1.6 to 3.2 eV too high.", "Energies are from the Fermi level, and states are counted down to −17 eV. A shell may have gaps between its marks, so its centre is a mean and needn't be a level. Weight in a distant band can pull a mark far out, and the centre too.", "Densities of states are of both spins, and are converged to about 5%, except beside narrow peaks and in dips. Those at the Fermi level are averaged over about 0.1 eV, so beside a steep edge they take in its tail.", "The rest of the states lies in shells that aren't named, such as most elements' outer s, or in no orbital, as between the atoms. Most metals' empty p shells aren't projected on, so their neighbours' counts and shares take in part of that weight."], "caution": "The crystal's structure or ground state is in some doubt; see the notes after the results.", "values": {"filled_shells": {"Zn 3d": {"electrons_per_atom": 10.0, "centre_eV": -7.74, "lower_mark_eV": -8.0, "upper_mark_eV": -7.4}, "Ga 4s": {"electrons_per_atom": 1.3, "centre_eV": -6.83, "lower_mark_eV": -10.0, "upper_mark_eV": -2.3}, "Ga 4p": {"electrons_per_atom": 3.0, "centre_eV": -3.37, "lower_mark_eV": -7.8, "upper_mark_eV": -0.7}}, "states_at_the_fermi_level_per_eV_per_atom": 0.2, "mean_states_per_eV_per_atom_in_ranges_from_the_fermi_level": {"−1.5 to 0 eV": 0.32, "−0.3 to 0 eV": 0.22, "0 to 0.3 eV": 0.2, "0 to 1.5 eV": 0.28}, "shares_at_the_fermi_level_percent": {"Ga 4p": 66, "Ga 4s": 10, "Zn 3d": 1, "the rest": 24}, "states_at_the_fermi_level_per_eV_per_atom_of_its_element": {"Zn 3d": 0.009, "Ga 4s": 0.039, "Ga 4p": 0.27}}, "structure": {"cell": {"a": 11.472, "b": 4.071, "c": 7.052, "beta": 138.53}, "sites": [["Mg", "2a", 0, 0, 0], ["Mg", "2a", 0.1336, 0, 0.6101], ["Zn", "2a", 0.4035, 0, 0.5486], ["Ga", "2a", 0.4141, 0, 0.1894], ["Ga", "2a", 0.7271, 0, 0.0587], ["Ga", "2a", 0.7188, 0, 0.4226]], "relaxed_in": "r²SCAN", "starting_structure": "a guess, made by putting other elements into another crystal's structure, and relaxing or resizing it with learned potentials"}, "ground_state": {"method": "r²SCAN", "program": "our DFT code", "energy_above_hull_meV_per_atom": 32, "magnetic_order": "none"}, "notes_on_the_results": {"notes": ["Within 1.5 eV of the Fermi level the density of states, per eV and atom and averaged over about 0.1 eV, is highest (0.37) at −1.30 eV. Within 1.5 eV of the Fermi level it is lowest (0.20) at +0.05 eV.", "The remaining notes are on the crystal's structure and ground state.", "The crystal's relaxation moved far from the starting structure."]}, "run_times": {"this_property": ["Our DFT code, r²SCAN single point with density of states (6 atoms, 10×10×10 k-mesh, 18×18×18 k-mesh for the density of states): 75 s on 16 vCPUs (AMD EPYC)."]}}